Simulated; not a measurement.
{"material": "amorphous In₀.₈Hf₀.₂O₁.₆ on GaN", "family": "amorphous insulators on GaN and silicon carbide", "design": {"channel": "GaN", "host": "In", "guest": "Hf", "share": 0.2, "nitrogen": 0}, "what": "one periodic stack of amorphous In₀.₈Hf₀.₂O₁.₆ and GaN(0001), with two interfaces", "formula": "Ga120Hf9In36H18N120O81", "method": "Quenched from the melt with the learned potential PET-MAD, and partly relaxed in r²SCAN with the channel's inner planes held. The barriers use this stack's line-up, HSE06 edges for the channel, and dielectric-dependent PBE0 edges for the vibrating glass. The channel is two mirrored halves, whose backs are capped with hydrogen and face each other across a gap.", "check_against_measurements": {"summary": "Barriers for holes were compared with 18 photoemission values from three groups, mostly of simple oxides on GaN. A change of insulator within one group's values was 0.63 eV off, against 1.03 eV for predicting no change, but among the metal oxides alone it was hardly better than predicting no change. Barriers for electrons failed the same check (1.6 eV off, no better than no change), and oxynitrides, the interface's own dipole and the other properties are unchecked.", "properties": {"barrier for holes": {"bar": "missed, with an error in a change of 0.63 eV, where 0.5 was allowed and predicting no change gives 1.03", "least_change_taken_as_resolved": "0.65 eV"}}, "failed": {"barrier for electrons": "an error in a change of 1.63 eV, against a bar of 0.50 and 1.60 for predicting no change"}}, "known_limit": "Against 12 measured cases on GaN and SiC, ten of this method's conduction edges were within about 0.8 eV, as often high as low. MgO's was about 3 eV too low, and that of an oxide of Al and Ti 1.5 eV too high. So a change in the barrier for electrons between insulators was no better than predicting none.", "caveats": ["By our own rule, a cell is partly crystallised if its cations' strongest Bragg peak is over half a perfect crystal's. Glassy ones have 0.15 to 0.4 of it, and some lie between.", "The hybrid's gaps of these glasses can miss those of real films by about 2 eV either way. Silica's is 9.9 eV against a measured 8.9 (Afanas'ev and Stesmans, 2000), and MgO's barriers on GaN are 2.3 eV for holes and 0.1 for electrons, against a measured 1.2 and 2.8 (Supardan and colleagues, 2019)."], "quench_ps": 13.8, "partly_crystallised": false, "strongest_bragg_peak_of_the_cations": 0.394, "barriers_ev": {"electrons": -1.127, "holes": 1.162}, "r2scan_gap_at_one_k_point_ev": 1.363, "largest_force_left_ev_angstrom": 0.073, "structure_from_learned_potential": {"lattice_angstrom": [[9.567, 5.524, 0.0], [-9.567, 5.524, 0.0], [0.0, 0.0, 47.394]], "sites_fractional": [["Ga", 0.0026, 0.5023, 0.592], ["Ga", 0.1646, 0.8348, 0.5921], ["Ga", 0.9982, 0.0017, 0.5939], ["Ga", 0.1639, 0.3329, 0.592], ["Ga", 0.3325, 0.6689, 0.5926], ["Ga", 0.3337, 0.1702, 0.5915], ["Ga", 0.4992, 0.5016, 0.5905], ["Ga", 0.6672, 0.8311, 0.5915], ["Ga", 0.4983, 0.0006, 0.5906], ["Ga", 0.665, 0.3328, 0.5909], ["Ga", 0.8331, 0.662, 0.5927], ["Ga", 0.8328, 0.1686, 0.5904], ["N", 0.1676, 0.6699, 0.5784], ["N", 0.3318, 0.0015, 0.5784], ["N", 0.1644, 0.1658, 0.579], ["N", 0.3308, 0.5011, 0.5786], ["N", 0.5006, 0.8332, 0.5787], ["N", 0.4995, 0.335, 0.5775], ["N", 0.6682, 0.6661, 0.5783], ["N", 0.8327, 0.9999, 0.5782], ["N", 0.6646, 0.1666, 0.5777], ["N", 0.8341, 0.4984, 0.5782], ["N", 0.9973, 0.8343, 0.5794], ["N", 0.9999, 0.3352, 0.578], ["Ga", 0.1669, 0.6672, 0.5374], ["Ga", 0.3328, 0.0, 0.5373], ["Ga", 0.1659, 0.1661, 0.5377], ["Ga", 0.3327, 0.5002, 0.5374], ["Ga", 0.5, 0.8329, 0.5374], ["Ga", 0.4999, 0.3334, 0.5368], ["Ga", 0.6674, 0.6667, 0.5373], ["Ga", 0.8337, 0.9998, 0.5373], ["Ga", 0.6665, 0.1668, 0.5369], ["Ga", 0.8337, 0.5001, 0.5373], ["Ga", 0.9995, 0.8337, 0.538], ["Ga", 0.0003, 0.334, 0.5371], ["N", 0.0, 0.5, 0.5237], ["N", 0.1667, 0.8333, 0.5237], ["N", 0.0, 0.0, 0.5237], ["N", 0.1667, 0.3333, 0.5237], ["N", 0.3333, 0.6667, 0.5237], ["N", 0.3333, 0.1667, 0.5237], ["N", 0.5, 0.5, 0.5237], ["N", 0.6667, 0.8333, 0.5237], ["N", 0.5, 0.0, 0.5237], ["N", 0.6667, 0.3333, 0.5237], ["N", 0.8333, 0.6667, 0.5237], ["N", 0.8333, 0.1667, 0.5237], ["Ga", 0.0, 0.5, 0.4824], ["Ga", 0.1667, 0.8333, 0.4824], ["Ga", 0.0, 0.0, 0.4824], ["Ga", 0.1667, 0.3333, 0.4824], ["Ga", 0.3333, 0.6667, 0.4824], ["Ga", 0.3333, 0.1667, 0.4824], ["Ga", 0.5, 0.5, 0.4824], ["Ga", 0.6667, 0.8333, 0.4824], ["Ga", 0.5, 0.0, 0.4824], ["Ga", 0.6667, 0.3333, 0.4824], ["Ga", 0.8333, 0.6667, 0.4824], ["Ga", 0.8333, 0.1667, 0.4824], ["N", 0.1667, 0.6667, 0.4689], ["N", 0.3333, 1.0, 0.4689], ["N", 0.1667, 0.1667, 0.4689], ["N", 0.3333, 0.5, 0.4689], ["N", 0.5, 0.8333, 0.4689], ["N", 0.5, 0.3333, 0.4689], ["N", 0.6667, 0.6667, 0.4689], ["N", 0.8333, 1.0, 0.4689], ["N", 0.6667, 0.1667, 0.4689], ["N", 0.8333, 0.5, 0.4689], ["N", 0.0, 0.8333, 0.4689], ["N", 1.0, 0.3333, 0.4689], ["Ga", 0.1667, 0.6667, 0.4276], ["Ga", 0.3333, 1.0, 0.4276], ["Ga", 0.1667, 0.1667, 0.4276], ["Ga", 0.3333, 0.5, 0.4276], ["Ga", 0.5, 0.8333, 0.4276], ["Ga", 0.5, 0.3333, 0.4276], ["Ga", 0.6667, 0.6667, 0.4276], ["Ga", 0.8333, 1.0, 0.4276], ["Ga", 0.6667, 0.1667, 0.4276], ["Ga", 0.8333, 0.5, 0.4276], ["Ga", 0.0, 0.8333, 0.4276], ["Ga", 1.0, 0.3333, 0.4276], ["N", 0.0, 0.5, 0.4141], ["N", 0.1667, 0.8333, 0.4141], ["N", 0.0, 0.0, 0.4141], ["N", 0.1667, 0.3333, 0.4141], ["N", 0.3333, 0.6667, 0.4141], ["N", 0.3333, 0.1667, 0.4141], ["N", 0.5, 0.5, 0.4141], ["N", 0.6667, 0.8333, 0.4141], ["N", 0.5, 0.0, 0.4141], ["N", 0.6667, 0.3333, 0.4141], ["N", 0.8333, 0.6667, 0.4141], ["N", 0.8333, 0.1667, 0.4141], ["Ga", 0.0, 0.5, 0.3728], ["Ga", 0.1667, 0.8333, 0.3728], ["Ga", 0.0, 0.0, 0.3728], ["Ga", 0.1667, 0.3333, 0.3728], ["Ga", 0.3333, 0.6667, 0.3728], ["Ga", 0.3333, 0.1667, 0.3728], ["Ga", 0.5, 0.5, 0.3728], ["Ga", 0.6667, 0.8333, 0.3728], ["Ga", 0.5, 0.0, 0.3728], ["Ga", 0.6667, 0.3333, 0.3728], ["Ga", 0.8333, 0.6667, 0.3728], ["Ga", 0.8333, 0.1667, 0.3728], ["N", 0.1667, 0.6667, 0.3593], ["N", 0.3333, 1.0, 0.3593], ["N", 0.1667, 0.1667, 0.3593], ["N", 0.3333, 0.5, 0.3593], ["N", 0.5, 0.8333, 0.3593], ["N", 0.5, 0.3333, 0.3593], ["N", 0.6667, 0.6667, 0.3593], ["N", 0.8333, 1.0, 0.3593], ["N", 0.6667, 0.1667, 0.3593], ["N", 0.8333, 0.5, 0.3593], ["N", 0.0, 0.8333, 0.3593], ["N", 1.0, 0.3333, 0.3593], ["H", 0.3333, 1.0, 0.3378], ["H", 0.1667, 0.1667, 0.3378], ["H", 0.3333, 0.5, 0.3378], ["H", 0.5, 0.8333, 0.3378], ["H", 0.6667, 0.6667, 0.3378], ["H", 0.6667, 0.1667, 0.3378], ["H", 0.8333, 0.5, 0.3378], ["H", 0.0, 0.8333, 0.3378], ["H", 1.0, 0.3333, 0.3378], ["Ga", 0.0041, 0.4986, 0.0022], ["Ga", 0.1694, 0.8327, 0.9986], ["Ga", 1.0, 0.9967, 0.9999], ["Ga", 0.1672, 0.3325, 0.0003], ["Ga", 0.3356, 0.6669, 0.9996], ["Ga", 0.3346, 0.1644, 0.0003], ["Ga", 0.5009, 0.5005, 0.0003], ["Ga", 0.6697, 0.8328, 0.9984], ["Ga", 0.503, 0.0018, 0.998], ["Ga", 0.6634, 0.3277, 0.0004], ["Ga", 0.8345, 0.6667, 0.0003], ["Ga", 0.8333, 0.1671, 0.9995], ["N", 0.1707, 0.6684, 0.0137], ["N", 0.3356, 0.9992, 0.0133], ["N", 0.1667, 0.1643, 0.0132], ["N", 0.3337, 0.5002, 0.0137], ["N", 0.5032, 0.8344, 0.0121], ["N", 0.4994, 0.333, 0.0137], ["N", 0.6676, 0.6657, 0.0136], ["N", 0.8342, 0.9983, 0.0131], ["N", 0.666, 0.1645, 0.0139], ["N", 0.8329, 0.4976, 0.0131], ["N", 0.0024, 0.8319, 0.0133], ["N", 0.0021, 0.3317, 0.0145], ["Ga", 0.1679, 0.6677, 0.0547], ["Ga", 0.334, 0.9997, 0.0542], ["Ga", 0.1666, 0.1662, 0.0545], ["Ga", 0.3333, 0.5002, 0.0546], ["Ga", 0.5009, 0.8341, 0.0538], ["Ga", 0.4999, 0.3333, 0.0547], ["Ga", 0.6668, 0.6669, 0.0545], ["Ga", 0.8333, 0.9997, 0.0542], ["Ga", 0.6664, 0.1659, 0.0545], ["Ga", 0.8329, 0.4996, 0.0545], ["Ga", 0.0009, 0.8334, 0.0544], ["Ga", 0.0001, 0.3325, 0.055], ["N", 0.0, 0.5, 0.0683], ["N", 0.1667, 0.8333, 0.0683], ["N", 0.0, 0.0, 0.0683], ["N", 0.1667, 0.3333, 0.0683], ["N", 0.3333, 0.6667, 0.0683], ["N", 0.3333, 0.1667, 0.0683], ["N", 0.5, 0.5, 0.0683], ["N", 0.6667, 0.8333, 0.0683], ["N", 0.5, 0.0, 0.0683], ["N", 0.6667, 0.3333, 0.0683], ["N", 0.8333, 0.6667, 0.0683], ["N", 0.8333, 0.1667, 0.0683], ["Ga", 0.0, 0.5, 0.1096], ["Ga", 0.1667, 0.8333, 0.1096], ["Ga", 0.0, 0.0, 0.1096], ["Ga", 0.1667, 0.3333, 0.1096], ["Ga", 0.3333, 0.6667, 0.1096], ["Ga", 0.3333, 0.1667, 0.1096], ["Ga", 0.5, 0.5, 0.1096], ["Ga", 0.6667, 0.8333, 0.1096], ["Ga", 0.5, 0.0, 0.1096], ["Ga", 0.6667, 0.3333, 0.1096], ["Ga", 0.8333, 0.6667, 0.1096], ["Ga", 0.8333, 0.1667, 0.1096], ["N", 0.1667, 0.6667, 0.1231], ["N", 0.3333, 1.0, 0.1231], ["N", 0.1667, 0.1667, 0.1231], ["N", 0.3333, 0.5, 0.1231], ["N", 0.5, 0.8333, 0.1231], ["N", 0.5, 0.3333, 0.1231], ["N", 0.6667, 0.6667, 0.1231], ["N", 0.8333, 1.0, 0.1231], ["N", 0.6667, 0.1667, 0.1231], ["N", 0.8333, 0.5, 0.1231], ["N", 0.0, 0.8333, 0.1231], ["N", 1.0, 0.3333, 0.1231], ["Ga", 0.1667, 0.6667, 0.1644], ["Ga", 0.3333, 1.0, 0.1644], ["Ga", 0.1667, 0.1667, 0.1644], ["Ga", 0.3333, 0.5, 0.1644], ["Ga", 0.5, 0.8333, 0.1644], ["Ga", 0.5, 0.3333, 0.1644], ["Ga", 0.6667, 0.6667, 0.1644], ["Ga", 0.8333, 1.0, 0.1644], ["Ga", 0.6667, 0.1667, 0.1644], ["Ga", 0.8333, 0.5, 0.1644], ["Ga", 0.0, 0.8333, 0.1644], ["Ga", 1.0, 0.3333, 0.1644], ["N", 0.0, 0.5, 0.1779], ["N", 0.1667, 0.8333, 0.1779], ["N", 0.0, 0.0, 0.1779], ["N", 0.1667, 0.3333, 0.1779], ["N", 0.3333, 0.6667, 0.1779], ["N", 0.3333, 0.1667, 0.1779], ["N", 0.5, 0.5, 0.1779], ["N", 0.6667, 0.8333, 0.1779], ["N", 0.5, 0.0, 0.1779], ["N", 0.6667, 0.3333, 0.1779], ["N", 0.8333, 0.6667, 0.1779], ["N", 0.8333, 0.1667, 0.1779], ["Ga", 0.0, 0.5, 0.2192], ["Ga", 0.1667, 0.8333, 0.2192], ["Ga", 0.0, 0.0, 0.2192], ["Ga", 0.1667, 0.3333, 0.2192], ["Ga", 0.3333, 0.6667, 0.2192], ["Ga", 0.3333, 0.1667, 0.2192], ["Ga", 0.5, 0.5, 0.2192], ["Ga", 0.6667, 0.8333, 0.2192], ["Ga", 0.5, 0.0, 0.2192], ["Ga", 0.6667, 0.3333, 0.2192], ["Ga", 0.8333, 0.6667, 0.2192], ["Ga", 0.8333, 0.1667, 0.2192], ["N", 0.1667, 0.6667, 0.2327], ["N", 0.3333, 1.0, 0.2327], ["N", 0.1667, 0.1667, 0.2327], ["N", 0.3333, 0.5, 0.2327], ["N", 0.5, 0.8333, 0.2327], ["N", 0.5, 0.3333, 0.2327], ["N", 0.6667, 0.6667, 0.2327], ["N", 0.8333, 1.0, 0.2327], ["N", 0.6667, 0.1667, 0.2327], ["N", 0.8333, 0.5, 0.2327], ["N", 0.0, 0.8333, 0.2327], ["N", 1.0, 0.3333, 0.2327], ["H", 0.3333, 1.0, 0.2542], ["H", 0.1667, 0.1667, 0.2542], ["H", 0.3333, 0.5, 0.2542], ["H", 0.5, 0.8333, 0.2542], ["H", 0.6667, 0.6667, 0.2542], ["H", 0.6667, 0.1667, 0.2542], ["H", 0.8333, 0.5, 0.2542], ["H", 0.0, 0.8333, 0.2542], ["H", 1.0, 0.3333, 0.2542], ["O", 0.7242, 0.3358, 0.8477], ["In", 0.3356, 0.0086, 0.6524], ["O", 0.3014, 0.8529, 0.6824], ["O", 0.8393, 0.9796, 0.9122], ["In", 0.9868, 0.1871, 0.6555], ["In", 0.638, 0.9562, 0.7741], ["In", 0.1851, 0.3832, 0.8232], ["O", 0.3538, 0.0172, 0.9143], ["In", 0.0175, 0.8178, 0.8666], ["O", 0.3786, 0.3917, 0.6808], ["O", 0.8249, 0.1689, 0.6289], ["In", 0.7933, 0.1799, 0.7129], ["O", 0.0028, 0.8428, 0.9099], ["In", 0.2068, 0.6358, 0.8679], ["O", 0.8317, 0.6481, 0.6316], ["O", 0.6724, 0.6624, 0.9112], ["In", 0.239, 0.1235, 0.7672], ["Hf", 0.5057, 0.3543, 0.6539], ["In", 0.474, 0.4646, 0.7668], ["In", 0.5047, 0.6654, 0.9345], ["O", 0.0341, 0.0414, 0.7528], ["O", 0.4995, 0.3251, 0.9116], ["O", 0.0068, 0.3155, 0.9107], ["O", 0.3385, 0.1717, 0.9609], ["O", 0.5734, 0.5047, 0.8463], ["O", 0.1641, 0.9492, 0.7912], ["O", 0.3508, 0.06, 0.7359], ["O", 0.3369, 0.666, 0.9599], ["In", 0.7155, 0.3543, 0.7655], ["In", 0.5375, 0.6743, 0.8347], ["O", 0.6203, 0.4615, 0.7364], ["O", 0.9755, 0.6164, 0.6866], ["O", 0.3261, 0.6673, 0.6319], ["O", 0.2277, 0.7327, 0.7914], ["O", 0.0707, 0.1719, 0.6941], ["O", 0.1698, 0.177, 0.9165], ["O", 0.9997, 0.3232, 0.7347], ["In", 0.6355, 0.1424, 0.8276], ["O", 0.3223, 0.4742, 0.9131], ["O", 0.329, 0.5961, 0.8409], ["O", 0.6743, 0.4568, 0.6821], ["O", 0.6388, 0.2135, 0.7304], ["In", 0.7831, 0.5197, 0.8242], ["O", 0.9906, 0.1932, 0.8118], ["In", 0.2281, 0.3548, 0.7139], ["O", 0.3173, 0.3063, 0.7941], ["In", 0.0287, 0.6575, 0.7741], ["Hf", 0.8094, 0.6048, 0.7145], ["Hf", 0.3245, 0.6426, 0.7706], ["O", 0.3431, 0.283, 0.7374], ["O", 0.9951, 0.9842, 0.9601], ["O", 0.7825, 0.119, 0.8561], ["O", 0.7708, 0.0191, 0.7386], ["O", 0.2603, 0.2935, 0.8513], ["In", 0.6673, 0.9611, 0.891], ["O", 0.435, 0.1217, 0.8275], ["O", 0.6563, 0.3222, 0.9613], ["O", 0.8722, 0.4816, 0.7341], ["In", 0.84, 0.4916, 0.9459], ["In", 0.3359, 0.8336, 0.9336], ["O", 0.4955, 0.9974, 0.6301], ["O", 0.8921, 0.3356, 0.6822], ["O", 0.6623, 0.1428, 0.9034], ["O", 0.1703, 0.8436, 0.6311], ["In", 0.1659, 0.3163, 0.8855], ["O", 0.8976, 0.4549, 0.7908], ["O", 0.1708, 0.3301, 0.9611], ["In", 0.4324, 0.304, 0.8298], ["In", 0.6661, 0.5005, 0.8868], ["Hf", 0.5414, 0.1678, 0.9304], ["In", 0.9557, 0.2968, 0.7793], ["O", 0.1552, 0.3302, 0.6309], ["O", 0.1786, 0.6536, 0.9099], ["O", 0.7921, 0.0363, 0.6809], ["O", 0.6704, 0.8261, 0.631], ["O", 0.1897, 0.8031, 0.8526], ["O", 0.0125, 0.5062, 0.9635], ["In", 0.8531, 0.3143, 0.8803], ["In", 0.1566, 0.494, 0.9374], ["O", 0.8402, 0.6668, 0.961], ["O", 0.192, 0.5179, 0.6845], ["O", 0.998, 0.9694, 0.8463], ["O", 0.9833, 0.0057, 0.6333], ["O", 0.8337, 0.1775, 0.962], ["In", 0.1669, 0.6813, 0.6558], ["In", 0.8342, 0.4592, 0.6547], ["O", 0.1828, 0.8429, 0.9602], ["O", 0.8499, 0.6232, 0.8626], ["O", 0.7287, 0.1778, 0.7849], ["O", 0.1615, 0.4598, 0.7854], ["Hf", 0.86, 0.0112, 0.8336], ["O", 0.4824, 0.8059, 0.908], ["In", 0.8373, 0.8149, 0.6512], ["O", 0.4571, 0.8323, 0.7501], ["Hf", 0.8333, 0.8141, 0.9332], ["O", 0.167, 0.6603, 0.738], ["O", 0.6792, 0.811, 0.96], ["O", 0.7968, 0.4348, 0.9055], ["Hf", 0.3553, 0.3316, 0.9368], ["O", 0.6563, 0.3415, 0.6297], ["O", 0.4568, 0.1776, 0.6792], ["In", 0.918, 0.9868, 0.7161], ["In", 0.6578, 0.9926, 0.648], ["O", 0.6059, 0.4072, 0.7943], ["O", 0.9188, 0.7062, 0.8046], ["O", 0.0676, 0.4156, 0.859], ["In", 0.3188, 0.498, 0.652], ["O", 0.4816, 0.4953, 0.9614], ["O", 0.914, 0.7354, 0.7467], ["O", 0.4859, 0.4936, 0.6293], ["O", 0.4885, 0.6375, 0.7906], ["Hf", 0.4889, 0.2499, 0.7176], ["In", 0.3239, 0.8679, 0.7257], ["In", 0.9718, 0.1509, 0.9393], ["O", 0.8387, 0.7931, 0.6945], ["Hf", 0.0357, 0.4958, 0.7112], ["O", 0.3468, 0.5252, 0.7401], ["In", 0.3034, 0.9105, 0.8163], ["In", 0.1723, 0.994, 0.9344], ["O", 0.5173, 0.9358, 0.8114], ["In", 0.9423, 0.8748, 0.7819], ["O", 0.5005, 0.0115, 0.9592], ["O", 0.6825, 0.8495, 0.8543], ["O", 0.7803, 0.908, 0.7969], ["O", 0.0117, 0.5173, 0.6308], ["O", 0.3549, 0.183, 0.6302]]}, "structure_after_r2scan": {"lattice_angstrom": [[9.567, 5.524, 0.0], [-9.567, 5.524, 0.0], [0.0, 0.0, 47.394]], "sites_fractional": [["Ga", 0.0026, 0.5028, 0.5921], ["Ga", 0.1644, 0.8352, 0.5922], ["Ga", 0.998, 0.0022, 0.5939], ["Ga", 0.1641, 0.3334, 0.5922], ["Ga", 0.3324, 0.6692, 0.5926], ["Ga", 0.3334, 0.1703, 0.5914], ["Ga", 0.4991, 0.5021, 0.5905], ["Ga", 0.667, 0.8316, 0.5916], ["Ga", 0.4979, 0.0009, 0.5908], ["Ga", 0.665, 0.3332, 0.5909], ["Ga", 0.8326, 0.6621, 0.5929], ["Ga", 0.833, 0.1693, 0.5905], ["N", 0.1676, 0.6704, 0.5785], ["N", 0.3316, 0.0017, 0.5785], ["N", 0.1643, 0.1665, 0.5791], ["N", 0.3308, 0.5015, 0.5787], ["N", 0.5004, 0.8337, 0.5788], ["N", 0.4996, 0.3355, 0.5776], ["N", 0.6682, 0.6667, 0.5784], ["N", 0.8326, 0.0005, 0.5784], ["N", 0.6645, 0.1669, 0.5779], ["N", 0.8342, 0.4989, 0.5784], ["N", 0.997, 0.8345, 0.5796], ["N", 0.0002, 0.3358, 0.5782], ["Ga", 0.1669, 0.6672, 0.5374], ["Ga", 0.3329, 0.0001, 0.5372], ["Ga", 0.1658, 0.1663, 0.5376], ["Ga", 0.3326, 0.5002, 0.5374], ["Ga", 0.5, 0.833, 0.5374], ["Ga", 0.5, 0.3335, 0.5368], ["Ga", 0.6675, 0.6668, 0.5373], ["Ga", 0.8337, 0.9999, 0.5374], ["Ga", 0.6664, 0.1668, 0.5369], ["Ga", 0.8338, 0.5002, 0.5373], ["Ga", 0.9994, 0.8338, 0.538], ["Ga", 0.0004, 0.3341, 0.5372], ["N", 0.0, 0.5, 0.5237], ["N", 0.1667, 0.8333, 0.5237], ["N", 0.0, 0.0, 0.5237], ["N", 0.1667, 0.3333, 0.5237], ["N", 0.3333, 0.6667, 0.5237], ["N", 0.3333, 0.1667, 0.5237], ["N", 0.5, 0.5, 0.5237], ["N", 0.6667, 0.8333, 0.5237], ["N", 0.5, 0.0, 0.5237], ["N", 0.6667, 0.3333, 0.5237], ["N", 0.8333, 0.6667, 0.5237], ["N", 0.8333, 0.1667, 0.5237], ["Ga", 0.0, 0.5, 0.4824], ["Ga", 0.1667, 0.8333, 0.4824], ["Ga", 0.0, 0.0, 0.4824], ["Ga", 0.1667, 0.3333, 0.4824], ["Ga", 0.3333, 0.6667, 0.4824], ["Ga", 0.3333, 0.1667, 0.4824], ["Ga", 0.5, 0.5, 0.4824], ["Ga", 0.6667, 0.8333, 0.4824], ["Ga", 0.5, 0.0, 0.4824], ["Ga", 0.6667, 0.3333, 0.4824], ["Ga", 0.8333, 0.6667, 0.4824], ["Ga", 0.8333, 0.1667, 0.4824], ["N", 0.1667, 0.6667, 0.4689], ["N", 0.3333, 1.0, 0.4689], ["N", 0.1667, 0.1667, 0.4689], ["N", 0.3333, 0.5, 0.4689], ["N", 0.5, 0.8333, 0.4689], ["N", 0.5, 0.3333, 0.4689], ["N", 0.6667, 0.6667, 0.4689], ["N", 0.8333, 1.0, 0.4689], ["N", 0.6667, 0.1667, 0.4689], ["N", 0.8333, 0.5, 0.4689], ["N", 0.0, 0.8333, 0.4689], ["N", 1.0, 0.3333, 0.4689], ["Ga", 0.1667, 0.6667, 0.4276], ["Ga", 0.3333, 1.0, 0.4276], ["Ga", 0.1667, 0.1667, 0.4276], ["Ga", 0.3333, 0.5, 0.4276], ["Ga", 0.5, 0.8333, 0.4276], ["Ga", 0.5, 0.3333, 0.4276], ["Ga", 0.6667, 0.6667, 0.4276], ["Ga", 0.8333, 1.0, 0.4276], ["Ga", 0.6667, 0.1667, 0.4276], ["Ga", 0.8333, 0.5, 0.4276], ["Ga", 0.0, 0.8333, 0.4276], ["Ga", 1.0, 0.3333, 0.4276], ["N", 0.0, 0.5, 0.4141], ["N", 0.1667, 0.8333, 0.4141], ["N", 0.0, 0.0, 0.4141], ["N", 0.1667, 0.3333, 0.4141], ["N", 0.3333, 0.6667, 0.4141], ["N", 0.3333, 0.1667, 0.4141], ["N", 0.5, 0.5, 0.4141], ["N", 0.6667, 0.8333, 0.4141], ["N", 0.5, 0.0, 0.4141], ["N", 0.6667, 0.3333, 0.4141], ["N", 0.8333, 0.6667, 0.4141], ["N", 0.8333, 0.1667, 0.4141], ["Ga", 0.0, 0.5, 0.3728], ["Ga", 0.1667, 0.8333, 0.3728], ["Ga", 0.0, 0.0, 0.3728], ["Ga", 0.1667, 0.3333, 0.3728], ["Ga", 0.3333, 0.6667, 0.3728], ["Ga", 0.3333, 0.1667, 0.3728], ["Ga", 0.5, 0.5, 0.3728], ["Ga", 0.6667, 0.8333, 0.3728], ["Ga", 0.5, 0.0, 0.3728], ["Ga", 0.6667, 0.3333, 0.3728], ["Ga", 0.8333, 0.6667, 0.3728], ["Ga", 0.8333, 0.1667, 0.3728], ["N", 0.1667, 0.6667, 0.3593], ["N", 0.3333, 1.0, 0.3593], ["N", 0.1667, 0.1667, 0.3593], ["N", 0.3333, 0.5, 0.3593], ["N", 0.5, 0.8333, 0.3593], ["N", 0.5, 0.3333, 0.3593], ["N", 0.6667, 0.6667, 0.3593], ["N", 0.8333, 1.0, 0.3593], ["N", 0.6667, 0.1667, 0.3593], ["N", 0.8333, 0.5, 0.3593], ["N", 0.0, 0.8333, 0.3593], ["N", 1.0, 0.3333, 0.3593], ["H", 0.3333, 1.0, 0.3378], ["H", 0.1667, 0.1667, 0.3378], ["H", 0.3333, 0.5, 0.3378], ["H", 0.5, 0.8333, 0.3378], ["H", 0.6667, 0.6667, 0.3378], ["H", 0.6667, 0.1667, 0.3378], ["H", 0.8333, 0.5, 0.3378], ["H", 0.0, 0.8333, 0.3378], ["H", 1.0, 0.3333, 0.3378], ["Ga", 0.0037, 0.4987, 0.0024], ["Ga", 0.1691, 0.833, 0.9989], ["Ga", 0.9994, 0.9965, 0.0002], ["Ga", 0.1667, 0.3323, 0.0006], ["Ga", 0.3351, 0.6668, 0.9999], ["Ga", 0.3341, 0.1645, 0.0006], ["Ga", 0.5003, 0.5004, 0.0006], ["Ga", 0.6693, 0.8328, 0.9987], ["Ga", 0.5025, 0.0017, 0.9984], ["Ga", 0.6631, 0.3278, 0.0007], ["Ga", 0.8342, 0.667, 0.0006], ["Ga", 0.8328, 0.1668, 0.9998], ["N", 0.1703, 0.6685, 0.0138], ["N", 0.3353, 0.9995, 0.0134], ["N", 0.1663, 0.1642, 0.0132], ["N", 0.3334, 0.5002, 0.0138], ["N", 0.5028, 0.8343, 0.0122], ["N", 0.4992, 0.3331, 0.0137], ["N", 0.6672, 0.6656, 0.0137], ["N", 0.8339, 0.9981, 0.0133], ["N", 0.6657, 0.1646, 0.014], ["N", 0.8326, 0.4978, 0.0131], ["N", 0.0023, 0.832, 0.0134], ["N", 0.0017, 0.3318, 0.0146], ["Ga", 0.1679, 0.6678, 0.0548], ["Ga", 0.3339, 0.9998, 0.0544], ["Ga", 0.1665, 0.1663, 0.0546], ["Ga", 0.3331, 0.5002, 0.0548], ["Ga", 0.5008, 0.8341, 0.0539], ["Ga", 0.4998, 0.3334, 0.0548], ["Ga", 0.6667, 0.6669, 0.0547], ["Ga", 0.8332, 0.9996, 0.0543], ["Ga", 0.6663, 0.1659, 0.0547], ["Ga", 0.8328, 0.4996, 0.0547], ["Ga", 0.0008, 0.8334, 0.0546], ["Ga", 0.0001, 0.3325, 0.0551], ["N", 0.0, 0.5, 0.0683], ["N", 0.1667, 0.8333, 0.0683], ["N", 0.0, 0.0, 0.0683], ["N", 0.1667, 0.3333, 0.0683], ["N", 0.3333, 0.6667, 0.0683], ["N", 0.3333, 0.1667, 0.0683], ["N", 0.5, 0.5, 0.0683], ["N", 0.6667, 0.8333, 0.0683], ["N", 0.5, 0.0, 0.0683], ["N", 0.6667, 0.3333, 0.0683], ["N", 0.8333, 0.6667, 0.0683], ["N", 0.8333, 0.1667, 0.0683], ["Ga", 0.0, 0.5, 0.1096], ["Ga", 0.1667, 0.8333, 0.1096], ["Ga", 0.0, 0.0, 0.1096], ["Ga", 0.1667, 0.3333, 0.1096], ["Ga", 0.3333, 0.6667, 0.1096], ["Ga", 0.3333, 0.1667, 0.1096], ["Ga", 0.5, 0.5, 0.1096], ["Ga", 0.6667, 0.8333, 0.1096], ["Ga", 0.5, 0.0, 0.1096], ["Ga", 0.6667, 0.3333, 0.1096], ["Ga", 0.8333, 0.6667, 0.1096], ["Ga", 0.8333, 0.1667, 0.1096], ["N", 0.1667, 0.6667, 0.1231], ["N", 0.3333, 1.0, 0.1231], ["N", 0.1667, 0.1667, 0.1231], ["N", 0.3333, 0.5, 0.1231], ["N", 0.5, 0.8333, 0.1231], ["N", 0.5, 0.3333, 0.1231], ["N", 0.6667, 0.6667, 0.1231], ["N", 0.8333, 1.0, 0.1231], ["N", 0.6667, 0.1667, 0.1231], ["N", 0.8333, 0.5, 0.1231], ["N", 0.0, 0.8333, 0.1231], ["N", 1.0, 0.3333, 0.1231], ["Ga", 0.1667, 0.6667, 0.1644], ["Ga", 0.3333, 1.0, 0.1644], ["Ga", 0.1667, 0.1667, 0.1644], ["Ga", 0.3333, 0.5, 0.1644], ["Ga", 0.5, 0.8333, 0.1644], ["Ga", 0.5, 0.3333, 0.1644], ["Ga", 0.6667, 0.6667, 0.1644], ["Ga", 0.8333, 1.0, 0.1644], ["Ga", 0.6667, 0.1667, 0.1644], ["Ga", 0.8333, 0.5, 0.1644], ["Ga", 0.0, 0.8333, 0.1644], ["Ga", 1.0, 0.3333, 0.1644], ["N", 0.0, 0.5, 0.1779], ["N", 0.1667, 0.8333, 0.1779], ["N", 0.0, 0.0, 0.1779], ["N", 0.1667, 0.3333, 0.1779], ["N", 0.3333, 0.6667, 0.1779], ["N", 0.3333, 0.1667, 0.1779], ["N", 0.5, 0.5, 0.1779], ["N", 0.6667, 0.8333, 0.1779], ["N", 0.5, 0.0, 0.1779], ["N", 0.6667, 0.3333, 0.1779], ["N", 0.8333, 0.6667, 0.1779], ["N", 0.8333, 0.1667, 0.1779], ["Ga", 0.0, 0.5, 0.2192], ["Ga", 0.1667, 0.8333, 0.2192], ["Ga", 0.0, 0.0, 0.2192], ["Ga", 0.1667, 0.3333, 0.2192], ["Ga", 0.3333, 0.6667, 0.2192], ["Ga", 0.3333, 0.1667, 0.2192], ["Ga", 0.5, 0.5, 0.2192], ["Ga", 0.6667, 0.8333, 0.2192], ["Ga", 0.5, 0.0, 0.2192], ["Ga", 0.6667, 0.3333, 0.2192], ["Ga", 0.8333, 0.6667, 0.2192], ["Ga", 0.8333, 0.1667, 0.2192], ["N", 0.1667, 0.6667, 0.2327], ["N", 0.3333, 1.0, 0.2327], ["N", 0.1667, 0.1667, 0.2327], ["N", 0.3333, 0.5, 0.2327], ["N", 0.5, 0.8333, 0.2327], ["N", 0.5, 0.3333, 0.2327], ["N", 0.6667, 0.6667, 0.2327], ["N", 0.8333, 1.0, 0.2327], ["N", 0.6667, 0.1667, 0.2327], ["N", 0.8333, 0.5, 0.2327], ["N", 0.0, 0.8333, 0.2327], ["N", 1.0, 0.3333, 0.2327], ["H", 0.3333, 1.0, 0.2542], ["H", 0.1667, 0.1667, 0.2542], ["H", 0.3333, 0.5, 0.2542], ["H", 0.5, 0.8333, 0.2542], ["H", 0.6667, 0.6667, 0.2542], ["H", 0.6667, 0.1667, 0.2542], ["H", 0.8333, 0.5, 0.2542], ["H", 0.0, 0.8333, 0.2542], ["H", 1.0, 0.3333, 0.2542], ["O", 0.7221, 0.3372, 0.848], ["In", 0.3347, 0.0087, 0.6526], ["O", 0.3007, 0.853, 0.6827], ["O", 0.8374, 0.979, 0.9124], ["In", 0.9876, 0.1881, 0.6556], ["In", 0.6372, 0.9605, 0.7742], ["In", 0.1835, 0.3814, 0.8235], ["O", 0.3525, 0.0173, 0.9146], ["In", 0.0153, 0.8193, 0.8666], ["O", 0.3808, 0.3925, 0.6812], ["O", 0.8258, 0.1702, 0.6291], ["In", 0.7936, 0.1832, 0.713], ["O", 0.0005, 0.8415, 0.9098], ["In", 0.2038, 0.6348, 0.8679], ["O", 0.8291, 0.6479, 0.6319], ["O", 0.6707, 0.6601, 0.9114], ["In", 0.2411, 0.1236, 0.7665], ["Hf", 0.5046, 0.3531, 0.6533], ["In", 0.4721, 0.4651, 0.7673], ["In", 0.5033, 0.6645, 0.9347], ["O", 0.0352, 0.0474, 0.7531], ["O", 0.5, 0.3252, 0.9119], ["O", 0.0045, 0.3153, 0.9109], ["O", 0.3376, 0.1724, 0.9611], ["O", 0.5682, 0.5019, 0.8468], ["O", 0.1651, 0.9459, 0.7898], ["O", 0.3561, 0.0662, 0.7357], ["O", 0.3357, 0.6656, 0.9601], ["In", 0.717, 0.3593, 0.7657], ["In", 0.5364, 0.6737, 0.8352], ["O", 0.6217, 0.4696, 0.7369], ["O", 0.9748, 0.6189, 0.6867], ["O", 0.3256, 0.6671, 0.6319], ["O", 0.2241, 0.7282, 0.7927], ["O", 0.0706, 0.1734, 0.6945], ["O", 0.1681, 0.1763, 0.9166], ["O", 0.998, 0.3264, 0.735], ["In", 0.6334, 0.1436, 0.8281], ["O", 0.3205, 0.4737, 0.9132], ["O", 0.3278, 0.5933, 0.8418], ["O", 0.6695, 0.4524, 0.683], ["O", 0.6414, 0.2213, 0.7303], ["In", 0.7806, 0.5207, 0.8241], ["O", 0.9869, 0.195, 0.8122], ["In", 0.2289, 0.3573, 0.7138], ["O", 0.3155, 0.3041, 0.7943], ["In", 0.0287, 0.6634, 0.7743], ["Hf", 0.8085, 0.6096, 0.7146], ["Hf", 0.3234, 0.6433, 0.7712], ["O", 0.3461, 0.2876, 0.7375], ["O", 0.9937, 0.983, 0.9603], ["O", 0.7808, 0.1201, 0.8564], ["O", 0.7698, 0.0219, 0.7388], ["O", 0.2553, 0.2885, 0.8517], ["In", 0.6659, 0.9626, 0.8914], ["O", 0.4315, 0.1197, 0.8292], ["O", 0.6561, 0.3222, 0.9615], ["O", 0.8747, 0.4902, 0.7348], ["In", 0.8391, 0.4929, 0.9458], ["In", 0.3343, 0.8329, 0.9338], ["O", 0.4952, 0.9991, 0.6303], ["O", 0.8915, 0.3397, 0.6827], ["O", 0.6621, 0.145, 0.9038], ["O", 0.1704, 0.8442, 0.6313], ["In", 0.1634, 0.3164, 0.8858], ["O", 0.8988, 0.4595, 0.7913], ["O", 0.1693, 0.3296, 0.9613], ["In", 0.4283, 0.3015, 0.8302], ["In", 0.665, 0.4993, 0.8868], ["Hf", 0.5401, 0.1676, 0.9309], ["In", 0.9545, 0.3, 0.7796], ["O", 0.156, 0.3317, 0.6312], ["O", 0.178, 0.6534, 0.9099], ["O", 0.7913, 0.0385, 0.6812], ["O", 0.6702, 0.828, 0.6313], ["O", 0.1864, 0.8024, 0.8526], ["O", 0.0101, 0.504, 0.9636], ["In", 0.8521, 0.3145, 0.8805], ["In", 0.1551, 0.4937, 0.9376], ["O", 0.8394, 0.6676, 0.9613], ["O", 0.1937, 0.5196, 0.6852], ["O", 0.9942, 0.9683, 0.8454], ["O", 0.9836, 0.0071, 0.6334], ["O", 0.8308, 0.1728, 0.9624], ["In", 0.1674, 0.6818, 0.6557], ["In", 0.8339, 0.4622, 0.6549], ["O", 0.1814, 0.8425, 0.9604], ["O", 0.8459, 0.6261, 0.8621], ["O", 0.7276, 0.1813, 0.7853], ["O", 0.1619, 0.4589, 0.7856], ["Hf", 0.8563, 0.0116, 0.8335], ["O", 0.4823, 0.8069, 0.9085], ["In", 0.837, 0.8165, 0.6511], ["O", 0.4551, 0.8347, 0.7508], ["Hf", 0.8313, 0.813, 0.9333], ["O", 0.166, 0.6643, 0.7384], ["O", 0.6779, 0.81, 0.9602], ["O", 0.8002, 0.4393, 0.9053], ["Hf", 0.3543, 0.3312, 0.9369], ["O", 0.6568, 0.3424, 0.6297], ["O", 0.456, 0.1782, 0.6792], ["In", 0.9172, 0.9888, 0.7166], ["In", 0.6584, 0.9952, 0.648], ["O", 0.6034, 0.406, 0.7946], ["O", 0.9129, 0.7079, 0.8042], ["O", 0.0646, 0.4154, 0.859], ["In", 0.3199, 0.4992, 0.6523], ["O", 0.4793, 0.4936, 0.9617], ["O", 0.9129, 0.7424, 0.7463], ["O", 0.4858, 0.4945, 0.6294], ["O", 0.4867, 0.6376, 0.7911], ["Hf", 0.4935, 0.2596, 0.7169], ["In", 0.3237, 0.8714, 0.7259], ["In", 0.9709, 0.1505, 0.9395], ["O", 0.8379, 0.7961, 0.6944], ["Hf", 0.0355, 0.4991, 0.7115], ["O", 0.3448, 0.5271, 0.7404], ["In", 0.3022, 0.9103, 0.8164], ["In", 0.1701, 0.993, 0.9345], ["O", 0.5158, 0.9372, 0.8115], ["In", 0.9419, 0.8798, 0.782], ["O", 0.4985, 0.0115, 0.9596], ["O", 0.6797, 0.8505, 0.8545], ["O", 0.7773, 0.9095, 0.7968], ["O", 0.0111, 0.5189, 0.6309], ["O", 0.3538, 0.1829, 0.6301]]}, "definitions": "The barrier for holes is the channel's valence edge less the insulator's, and that for electrons is the insulator's conduction edge less the channel's. By our own rule, the glass's valence edge passes over one filled level for every 20 anions, which in oxides usually puts it 0.2 to 0.7 eV under the highest, and with nitrogen can put it further. Its conduction edge passes over up to as many empty levels that are spread over fewer than ten atoms.", "run_times": ["r²SCAN and HSE06 on the channel's crystal (4 atoms): 11 s on 16 vCPUs (Intel Xeon).", "melt, quench and vibrations of the glass with PET-MAD, 6 runs (117 atoms): 931 to 2,139 s each on 4 vCPUs (AMD EPYC, Intel Xeon).", "r²SCAN relaxation of the glass in the DFT code, 6 runs (117 atoms): 132 to 347 s each on 16 vCPUs (AMD EPYC, Intel Xeon).", "levels of the glass in the DFT code, once with HSE06 and twice with dielectric-dependent PBE0, 6 runs (117 atoms): 385 to 1,039 s each on 16 vCPUs (AMD EPYC, Intel Xeon).", "melt and quench of the insulator on the channel with PET-MAD, 10 runs (294 atoms): 788 to 3,379 s each on 16 vCPUs (AMD EPYC, Intel Xeon).", "r²SCAN relaxation of the stack in the DFT code, 10 runs (384 atoms): 342 to 1,810 s each on 16 vCPUs (AMD EPYC, Intel Xeon)."]}